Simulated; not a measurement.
{"conductor": "Al3Lu (L12)", "fault": "Lu-rich antiphase boundary on (1 0 0), with the vector 1/2[1 -1 0]", "series": ["Planar faults in Al3Lu (L12)"], "method_of_the_energies": "Plane-wave PAW DFT in our DFT code, at 0 K, without vibrations or spin–orbit coupling. The periodic cell has 36 atoms, and two faults about 19 Å apart, which an inversion makes alike. r²SCAN relaxed its atoms (to 0.015 eV/Å, on a coarser mesh, and without the program's test for saddles) and its third vector. The energies are single points on a mesh of 692 k-points in the whole zone, in 2 layers along the normal, with a Gaussian smearing of 0.15 eV extrapolated to none, and with the search for lower electronic states on. Those in PBEsol and RPBE are on r²SCAN's structures, scaled evenly to each method's own bulk volume. The plane waves fade out smoothly around 450 eV in r²SCAN, 450 eV in PBEsol and 450 eV in RPBE. The fault's energy is the excess over the perfect crystal, on the same k-points in the plane, so that much of their error cancels. This fault is off the crystal's composition, so its energy depends on the chemical potential of Al. It's given at that of elemental Al, the highest possible, at which the compound needn't be stable. It falls by 1.86 J/m² for each eV by which that potential is lower.", "method_of_the_resistance": "Landauer transmission at zero bias between two semi-infinite perfect crystals, from plane-wave PAW DFT in our DFT code, in r²SCAN, PBEsol and LAK (the meta-GGA of Lebeda, Aschebrock and Kümmel), all on one structure. The junction's potential comes from a slab of 50 atoms, with about 15 Å or more of each crystal, k-points that span 38 Å or more, a Gaussian smearing of 0.1 eV and no search for lower electronic states. The program then solved that slab again with Fermi–Dirac occupations at 300 K, on k-points that it chose for an error of 2% in the resistance (324 inequivalent ones in r²SCAN, where the table of runs counts the first run's). Each crystal's potential comes from a bulk run of its own. The plane waves fade out smoothly around 300 eV in r²SCAN, 300 eV in PBEsol and 570 eV in LAK. The conductance per area, G, is averaged over the electrons' energies at 300 K, with the atoms at rest, and is summed over 1,467 inequivalent k-points in r²SCAN, which the program refined. With G₁ and G₂ the perfect crystals' ballistic conductances, the specific resistance is 1/G − (1/G₁ + 1/G₂)/2, a formula that takes the arriving electrons' directions to be randomised. 1 fΩ m² is 10⁻¹⁵ Ω m². The junction is one fault of the periodic cell, cut midway to the next on each side, and not relaxed again.", "structure_found_by": "The crystal above a plane was moved by the vector, which has a part along the normal, so that atomic layers are missing or doubled there. The plane's place was chosen to leave it Lu-rich. r²SCAN relaxed that from a shaken start, in its smallest repeat. So it's the sharp fault, with no search for a wider or rebuilt one.", "tests": "For four faults in Cu, Ru and NiAl, a cell about 1.5 times as long, on finer meshes, changed the energy by under 1% and the resistance by under 3%. On 15 ordered grain boundaries in 11 conductors, 25 Å of each crystal in the slab changed the resistance by at most 0.5%. As a second code, SIESTA with TBtrans repeated 21 of our smaller general boundaries and faults in PBEsol, on the same structures and by the same formula. Of those, 9 had guests, and all were drawn at random. Our DFT code's whole resistance differed from SIESTA's by a median 0.9%, and by at most 19%.", "lab_check": "We found no usable measurement of the resistance of a boundary or fault in such a compound. On elemental metals' clean boundaries this method missed its lab check, as in earlier studies, since real polycrystals resisted up to several times as much. These energies haven't been compared with measurements.", "geometry": {"r²SCAN_lattice_constants_A": [4.16, 4.16, 4.16], "further_slide_as_it_relaxed_A": 0.0, "Al_atoms_beyond_the_formula's_per_nm2": -11.6}, "energy_at_the_chemical_potential_of_elemental_Al_J_m2": {"r²SCAN": 1.08, "PBEsol": 1.031, "RPBE": 0.858}, "resistance": {"r²SCAN": {"specific_resistance_fOhm_m2": 2.62, "conductance_per_fOhm_m2": 0.2292, "perfect_crystal's_ballistic_conductance_per_fOhm_m2": 0.575, "percent_of_channels_reflected": 60.1, "program's_estimate_of_the_k_sum's_error_in_the_conductance_percent": 1.5}, "PBEsol": {"specific_resistance_fOhm_m2": 2.5, "conductance_per_fOhm_m2": 0.2402, "perfect_crystal's_ballistic_conductance_per_fOhm_m2": 0.603, "percent_of_channels_reflected": 60.1, "program's_estimate_of_the_k_sum's_error_in_the_conductance_percent": 1.4}, "LAK": {"specific_resistance_fOhm_m2": 2.61, "conductance_per_fOhm_m2": 0.2295, "perfect_crystal's_ballistic_conductance_per_fOhm_m2": 0.573, "percent_of_channels_reflected": 59.9, "program's_estimate_of_the_k_sum's_error_in_the_conductance_percent": 1.5}}, "its_range_across_methods_as_percent_of_their_mean": 4.7, "resistivity_that_one_such_fault_across_a_line_every_10_nm_would_add_uOhm_cm": {"r²SCAN": 26.2, "PBEsol": 25.0, "LAK": 26.1}, "copper_by_the_same_methods": {"of": "the mean of six asymmetric high-angle grain boundaries", "specific_resistance_fOhm_m2": {"r²SCAN": 0.185, "PBEsol": 0.184, "LAK": 0.19}, "this_one's_over_that": {"r²SCAN": 14, "PBEsol": 14, "LAK": 14}}, "the_fault": {"about": "In r²SCAN, against the perfect crystal with as many atoms, so that the excess volume and the changes in pairs include the change of composition. An atom is disturbed if its dozen or so nearest neighbours lie, as a root mean square, over 0.29 Å from their places on either side, where one of the wrong element counts as missing.", "repeat's_area_A2": 17.3, "excess_volume_A3_per_A2": 0.38, "disturbed_atoms_per_nm2": 23.1, "thickness_of_their_layer_A": 2.5, "change_in_pairs_within_3.55_A_per_nm2": {"Al–Al": -23.1, "Al–Lu": 11.6, "Lu–Lu": 11.6}, "shortest_distances_A": {"Al–Al": {"here": 2.94, "in_the_bulk": 2.94}, "Al–Lu": {"here": 2.92, "in_the_bulk": 2.94}, "Lu–Lu": {"here": 3.23, "in_the_bulk": 4.16}}, "roomiest_hole's_distance_to_its_atoms_A": {"here": 2.1, "in_the_bulk": 2.08}}, "structure": {"repeat_in_the_plane_A": [[4.1599, 0.0, 0.0], [0.0, 4.1599, 0.0]], "lower_crystal": {"fills_the_heights_below_A": -1.04, "vectors_A": [[-4.1599, 0.0, 0.0], [0.0, -4.1599, 0.0], [0.0, 0.0, 4.1599]], "atoms_A": [["Lu", 0.0, 0.0, 0.0], ["Al", -2.08, -2.08, 0.0], ["Al", -2.08, 0.0, 2.08], ["Al", 0.0, -2.08, 2.08]]}, "atoms_between_A": [["Lu", 0.0, 0.0, 0.0], ["Al", 2.08, 2.08, 0.0], ["Al", 2.08, 0.0, 2.085], ["Al", 0.0, 2.08, 2.091], ["Al", 2.08, 2.08, 4.165], ["Lu", 0.001, 0.0, 4.175], ["Al", 2.08, 0.0, 6.251], ["Al", 0.0, 2.08, 6.273], ["Lu", 0.0, -0.001, 8.317], ["Al", 2.08, 2.079, 8.406], ["Al", 0.0, 2.078, 10.698], ["Lu", 2.079, -0.002, 10.786], ["Al", 2.079, 2.077, 12.83], ["Al", -0.001, -0.003, 12.852], ["Lu", 2.079, -0.003, 14.929], ["Al", -0.001, 2.077, 14.938], ["Al", 2.079, 2.077, 17.012], ["Al", -0.001, -0.003, 17.018], ["Lu", 2.079, -0.003, 19.103], ["Al", -0.001, 2.077, 19.103]], "upper_crystal": {"fills_the_heights_above_A": 20.143, "vectors_A": [[-4.1599, 0.0, 0.0], [0.0, -4.1599, 0.0], [0.0, 0.0, 4.1599]], "atoms_A": [["Lu", 2.079, -0.003, 19.103], ["Al", -0.001, -2.083, 19.103], ["Al", -0.001, -0.003, 21.183], ["Al", 2.079, -2.083, 21.183]]}}, "run_times": ["r²SCAN relaxation of the bulk, in our DFT code (4 atoms): 10 s on one H100.", "r²SCAN relaxation of the faulted cell, in our DFT code (36 atoms): 62 s on 16 vCPUs (AMD EPYC).", "r²SCAN single points of the grains' perfect crystals, in our DFT code, 2 runs (4 atoms): 18 to 83 s each on 16 vCPUs (Intel Xeon 6975P-C, Intel Xeon Platinum 8488C).", "r²SCAN single point of the bicrystal, in our DFT code (36 atoms): 266 s on 32 vCPUs (AMD EPYC 9755).", "PBEsol relaxation of the bulk, in our DFT code, 2 runs (1 to 4 atoms): 5 to 11 s each on 16 vCPUs (AMD EPYC, Intel Xeon).", "PBEsol single point of the bicrystal, in our DFT code (36 atoms): 322 s on 32 vCPUs (Intel Xeon).", "PBEsol single points of the grains' perfect crystals, in our DFT code (4 atoms): 62 s on 16 vCPUs (Intel Xeon 6975P-C).", "RPBE relaxation of the bulk, in our DFT code, 2 runs (1 to 4 atoms): 6 to 8 s each on 16 vCPUs (AMD EPYC).", "RPBE single point of the bicrystal, in our DFT code (36 atoms): 269 s on 32 vCPUs (Intel Xeon).", "RPBE single points of the grains' perfect crystals, in our DFT code (4 atoms): 73 s on 16 vCPUs (Intel Xeon 6975P-C).", "r²SCAN relaxation of the bulk, in our DFT code (1 atoms): 5 s on 16 vCPUs (AMD EPYC).", "r²SCAN single point of elemental Al, in our DFT code (1 atoms): 7 s on one H200.", "PBEsol single point of elemental Al, in our DFT code (1 atoms): 6 s on 16 vCPUs (AMD EPYC).", "RPBE single point of elemental Al, in our DFT code (1 atoms): 6 s on 16 vCPUs (AMD EPYC).", "r²SCAN transmission in our DFT code (50 atoms): 948 s on 32 vCPUs (Intel Xeon).", "PBEsol transmission in our DFT code (50 atoms): 912 s on 32 vCPUs (AMD EPYC).", "LAK transmission in our DFT code (50 atoms): 2,278 s on 32 vCPUs (AMD EPYC)."]}